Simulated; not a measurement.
{"formula": "Rb2Ni(H2P2O7)2·2H2O", "space_group": "P-1", "property": "refractive index and optical absorption", "method": {"name": "r²SCAN+U by independent particles, moved to HSE06's gap, without excitons, local fields, phonons or spin–orbit coupling", "program": "dft", "known_error": "We have no test on magnets, and in our tests on 54 other crystals with direct gaps over 1.2 eV, it missed the refractive index measured below the gap by 3% on average."}, "notes": ["In a magnet one shift for all transitions is crude, and those within an ion's own shell, which colour many such crystals, are missing.", "The onsets share the error of HSE06's gap. In our tests on 44 magnetic insulators of 3d metals, HSE06 missed the measured gap, mostly an edge of absorption, by 0.7 eV on average, and was usually too wide.", "Coordinates of k are in the reciprocal axes of the conventional cell.", "The remaining notes are on the crystal's structure and ground state.", "In our tests on oxides of divalent Mn or Ni, the gap in r²SCAN with a U was mostly too narrow, by up to 1.8 eV.", "r²SCAN+U can choose the wrong magnetic order, or give one to a crystal that really has none."], "caution": "The crystal's structure or ground state is in some doubt; see the notes after the results.", "structure": {"cell": {"a": 6.935, "b": 7.334, "c": 7.705, "alpha": 81.6, "beta": 70.6, "gamma": 85.56}, "sites": [["Rb", "2i", 0.4041, 0.7805, 0.2071], ["Ni", "1a", 0, 0, 0], ["H", "2i", 0.1159, 0.3198, 0.7957], ["H", "2i", 0.1184, 0.1838, 0.6535], ["H", "2i", 0.2363, 0.466, 0.0452], ["H", "2i", 0.4202, 0.233, 0.4196], ["P", "2i", 0.1517, 0.2326, 0.2604], ["P", "2i", 0.2635, 0.6974, 0.7443], ["O", "2i", 0.0513, 0.2115, 0.7808], ["O", "2i", 0.0899, 0.7332, 0.6444], ["O", "2i", 0.1878, 0.1151, 0.1075], ["O", "2i", 0.2301, 0.155, 0.4166], ["O", "2i", 0.2447, 0.4267, 0.1758], ["O", "2i", 0.2379, 0.504, 0.8464], ["O", "2i", 0.2548, 0.8481, 0.8595], ["O", "2i", 0.4566, 0.7088, 0.5675]], "relaxed_in": "r²SCAN+U (U = 2.4 eV on Ni)", "starting_structure": "a calculated one from the Materials Project"}, "values": {"refractive_index_at_long_wavelengths": 1.53, "electronic_permittivity": 2.35, "refractive_index_at_589_nm": 1.54, "refractive_index_at_589_nm_by_polarisation": {"at 44° from a": 1.52, "at 51° from b": 1.54, "at 25° from c": 1.57}, "birefringence_at_long_wavelengths": 0.043, "birefringence_at_589_nm": 0.044, "abbe_number": 82, "onset_of_direct_absorption_at_1_per_μm_eV": 6.79, "onset_above_band_gap_eV": 0.53, "onset_of_direct_absorption_at_10_per_μm_eV": 7.62, "direct_absorption_at_589_nm_per_μm": 0, "efficiency_of_an_ideal_solar_cell_0.5_μm_thick_by_direct_absorption_percent": 0.0}, "ground_state": {"method": "r²SCAN+U", "program": "dft", "energy_above_hull_meV_per_atom": 0, "magnetic_order": "ferromagnetic", "kind_of_order_is_decided_in_this_method": false}, "notes_on_the_results": {"notes": ["Every transition is moved up by 1.15 eV, which makes the least direct gap 6.27 eV, as in HSE06. That is also its band gap, to within 0.02 eV.", "The transition across r²SCAN+U's least direct gap, at the zone-boundary point k = (0.5, 0, 0), is forbidden or nearly so: its Kane energy 2|p|²/m is under 0.01 eV. No transition at that point up to 3.0 eV higher has a mean Kane energy of 1 eV.", "Direct absorption that is under 1 per μm, but can still matter in a thick piece, begins at the least direct gap of 6.27 eV.", "Some polarisation reaches 1 per μm at 6.74 eV, and at 7.15 eV all of them do, a spread of 0.41 eV. The first polarisation lies at 46° from c and the last at 6° from a, 75° apart. In between, the strongest absorption falls back to 1.5 per μm, at 7.07 eV.", "Up to 13 eV, the mean ε₂, smoothed, has peaks of 0.40 at 7.6 eV and 2.4 at 11.5 eV.", "The remaining notes are on the crystal's structure and ground state.", "The magnetic order is undecided, since the lowest states are too close to rank with confidence.", "The gap depends on the order: in r²SCAN+U and on the same k-points, another state, with opposed spins and no net moment, has a gap that is 0.05 eV wider."]}, "run_times": {"this_property": ["HSE06 single point with band energies (31 atoms, 18 k-points, bands at 8 k-points, spin-polarised): 82 s on 16 vCPUs (AMD EPYC).", "r²SCAN+U single point with independent-particle optics, 2 runs (31 atoms, 120 k-points, spin-polarised): 2.0 min (1 k-point for the optics, 60 empty bands) and 15 min (89 empty bands) on 16 vCPUs (AMD EPYC).", "Together these used 5.0 vCPU-hours."]}}